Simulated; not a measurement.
{"film": "amorphous In–Zn oxide (In:Zn = 1:5)", "defect": "one added H", "method": "Plane-wave PAW DFT in VASP 6.6.1, with the potentials In_d, Ga_d_GW, Zn, O and H, at 450 eV, in a periodic amorphous cell of about 72 metal atoms, made self-consistent at the one k-point (¼, ¼, ¼). Each run begins with a rough one in PBEsol, which in a charged cell gives a BRMIX warning, as it starts from neutral atoms. Every run is a single point at a structure that r²SCAN relaxed in our DFT code, in a cell that a learned potential had quenched. A defect's structure is a minimum from a search about one site. It needn't be the lowest there, nor its charge the stable one. The cell has one defect for about 100 O, and a uniform background cancels any charge. Its O are matched to the perfect film's by the least movement, which also names any vacant site, and a distance from the defect is from the nearest of that site and its H. r²SCAN and LAK are meta-GGAs, and HSE06 is a screened hybrid. A quadrupole coupling, as NMR sees it, is C_Q = eQV_zz/h, where V_zz is the largest principal value in size of the electric field gradient at the nucleus, with the atoms at rest and no spin. η is that tensor's asymmetry, from 0 to 1, and near 1 the sign of C_Q means little. Q is 2.85783 for ²H, −25.58 for ¹⁷O, 772 for ¹¹⁵In, 107 for ⁷¹Ga and 122 for ⁶⁷Zn, in mb (Pyykkö, Mol. Phys. 116, 1328, 2018), the last good to 8%. The cores are frozen, so their polarisation is left out. The atoms described are any H, any hydroxyl's O, the nearest metal to any H on metal and, where electrons are trapped, the nearby metal or pair of metals whose spheres gain most s electrons in r²SCAN. Beside an H, those must also match the metals that hold the electrons in our DFT code. If that leaves no O or no metal, the most changed one is added, which is that within 4 Å whose 1s level the defect moves most, up or down. In, Ga and Zn count as bonded to O within 2.65, 2.35 and 2.5 Å, and to H within 2.45, 2.2 and 2.25, and H to O within 1.3.", "film's_making": "The film is modelled by 6 cubic, periodic and stoichiometric cells of 150 atoms, with no surface and no hydrogen of their own. A learned potential cooled each from a melt, at 30 K/ps from 1,900 to 700 K, at no pressure. Most compositions were cooled more slowly, but those like this one then tend to crystallise. 2 more of this film's cells were dropped for beginning to crystallise. r²SCAN relaxed the cells to zero pressure, though a cube keeps a shear stress of about 1 GPa, and aged them: it put a vacancy (neutral, and +2) or a proton at each O, or a hydride beside each metal atom, relaxed, undid that and relaxed again, and kept any form that was over 0.04 eV lower with no O–O or metal–metal bond. A wider search can still find lower ones. A sputtered or ALD film isn't made so, and its structure may differ.", "known_errors": "Against PySCF's r²SCAN with all electrons in 11 small molecules, the gradients at In, Ga and Zn were on average 10 to 12% too small with the usual potentials, and 2 to 4% with semicore ones, which free the next s and p shells. With either they were about 4% too small at O, and 3% too large at H. In four cells of amorphous InGaZnO₄, semicore potentials raised In's by 10%, Ga's by 9% and Zn's by 4%. No value here is corrected for that. In five defects' cells with the usual potentials, a cutoff of 600 eV or four k-points moved an element's in r²SCAN by under 1% on average. No larger cell was tried, and no second code has repeated a film.", "lab_check": "Against seven measured couplings of Zn, Ga and O in crystalline oxides and hydroxides, r²SCAN's median miss was 20%, which misses our bar of 15%, LAK's 20% and HSE06's 18%. r²SCAN's were 20 to 26% too small at three Ga, 43% at the one Zn, and up to 17% too large at three O. With semicore potentials, which we tried afterwards, its median miss was 18%. We found none at In or H, or in a film.", "series": "Quadrupole couplings: added H atoms in amorphous In–Zn oxide (In:Zn = 1:5)", "cell": {"name": "cell 2, site 79", "atoms_with_no_defect": "In12 Zn60 O78", "side_Å": 12.24, "film's_density_g/cm³": 5.92}, "charge": "−1", "hydrogen_is": "H on metal", "atoms_within_4_Å_of_the_defect_or_described_below,_by_their_numbers_in_this_cell,_xyz_in_Å": "H 150: 0.00 0.00 0.00; Zn 42: -0.96 -0.60 1.15; Zn 38: 0.02 -1.10 -1.30; O 136: 0.70 0.26 2.21; O 121: 0.50 0.62 -2.28; O 109: -2.27 0.10 -0.94; O 79: 1.65 -2.00 -0.45; Zn 49: 0.79 2.10 1.59; Zn 70: 2.01 1.48 -1.35; In 2: 2.29 -0.86 1.45; O 117: -0.78 -2.52 1.52; O 128: 3.16 0.42 -0.07; In 8: -1.55 1.52 -2.34; O 104: 1.55 2.89 -0.07; O 85: -1.20 -2.54 -1.81; O 111: -1.15 2.52 2.01; O 113: -2.62 -0.50 2.15; Zn 63: 0.81 -3.41 0.87; Zn 56: -2.85 -1.48 -1.88; Zn 13: 3.37 -1.16 -1.20; O 124: -1.13 3.40 -1.50; Zn 57: -2.91 1.42 2.20; Zn 50: -1.93 3.41 0.38", "about_this_form": ["This form came from a search for H on metal, which usually isn't the lowest at this charge: in r²SCAN a hydroxyl beside a metal–metal bond is often lower."], "nuclei": [{"nucleus": "²H of atom 150", "is": "an H on metal", "neighbours_(and_how_many_O_each_metal_has)": "Zn at 1.61 Å (3 O), Zn at 1.70 Å (3 O); nearest O at 2.33 and 2.42 Å", "C_Q_MHz": {"r²SCAN": 0.05, "LAK": 0.052, "HSE06": 0.051}, "η": {"r²SCAN": 0.79, "LAK": 0.79, "HSE06": 0.83}}, {"nucleus": "¹⁷O of atom 109", "is": "the most changed O within 4 Å", "neighbours_(and_how_many_O_each_metal_has)": "Zn at 1.93 Å (4 O), Zn at 1.96 Å (4 O), In at 2.12 Å (5 O)", "from_the_defect_Å": 2.46, "in_the_perfect_film": "Zn at 2.03 Å (4 O), Zn at 2.06 Å (4 O), Zn at 2.11 Å (4 O), In at 2.21 Å (5 O)", "moved_from_there_Å": 0.35, "in_the_perfect_film_in_r²SCAN": {"C_Q_MHz": -2.09, "η": 0.83}, "C_Q_MHz": {"r²SCAN": 2.32, "LAK": 2.3, "HSE06": 2.42}, "η": {"r²SCAN": 0.83, "LAK": 0.82, "HSE06": 0.89}}, {"nucleus": "⁶⁷Zn of atom 42", "is": "the nearest metal to an H on metal", "neighbours": "O at 1.95, 1.97 and 2.15 Å; H at 1.61 Å; nearest metal Zn at 2.68 Å", "from_the_defect_Å": 1.61, "in_the_perfect_film": "O at 1.95, 1.96, 2.04 and 2.06 Å; nearest metal Zn at 2.96 Å", "moved_from_there_Å": 0.21, "in_the_perfect_film_in_r²SCAN": {"C_Q_MHz": 9.0, "η": 0.62}, "C_Q_MHz": {"r²SCAN": -27.1, "LAK": -27.9, "HSE06": -28.8}, "η": {"r²SCAN": 0.64, "LAK": 0.64, "HSE06": 0.63}}], "other_atoms_within_4_Å": {"columns": "the atom (and its neighbours), its distance from the defect in Å, C_Q in MHz in the perfect film in r²SCAN, the same here in r²SCAN, LAK and HSE06, and η here in r²SCAN", "rows": ["Zn 38 (3 O and 1 H, was 3 O) 1.70 44.6 -17.7 -18.2 -18.5 0.94", "O 136 (InZn3) 2.33 2.01 -2.67 -2.57 -2.88 0.59", "O 121 (InZn3) 2.42 2.15 2.28 2.19 2.33 0.62", "O 79 (InZn4) 2.63 -1.68 -1.82 -1.78 -1.91 0.43", "Zn 49 (4 O) 2.75 -16.9 21.0 21.4 21.4 0.76", "Zn 70 (4 O) 2.84 -8.2 -10.8 -11.0 -11.5 0.76", "In 2 (5 O) 2.84 161 -115 -113 -121 0.68", "O 117 (Zn4) 3.05 2.98 2.32 2.20 2.38 0.67", "O 128 (InZn3) 3.19 -1.14 -1.17 -1.07 -1.22 0.78", "In 8 (5 O) 3.20 127 64 63 67 0.52", "O 104 (In2Zn2) 3.28 1.68 1.79 1.72 1.89 0.22", "O 85 (Zn4) 3.34 2.86 3.12 2.94 3.23 0.58", "O 111 (InZn3) 3.43 -2.87 2.98 2.88 3.08 0.79", "O 113 (Zn4) 3.43 2.08 2.08 1.98 2.12 0.73", "Zn 63 (4 O) 3.61 26.1 24.5 24.9 25.3 0.88", "Zn 56 (4 O) 3.72 -17.2 20.9 21.3 21.2 0.47", "Zn 13 (4 O) 3.76 -31.2 -28.5 -28.7 -30.1 0.85", "O 124 (In2Zn2) 3.89 2.98 2.95 2.79 3.09 0.73", "Zn 57 (4 O) 3.91 22.1 22.2 22.7 22.5 0.45", "Zn 50 (4 O) 3.94 25.1 25.1 25.5 25.5 0.84"]}, "run_times": ["r²SCAN ground state, with core levels and field gradients, in VASP, 2 runs (150 to 151 atoms): 389 to 463 s each on 16 vCPUs (Intel Xeon).", "LAK ground state, with core levels and field gradients, in VASP (151 atoms): 420 s on 16 vCPUs (Intel Xeon).", "HSE06 ground state, with core levels and field gradients, in VASP (151 atoms): 2,680 s on 16 vCPUs (AMD EPYC)."]}